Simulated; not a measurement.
{"formula": "Al2TeSe2", "space_group": "I4_1md", "property": "electronic permittivity and Born charges", "method": {"name": "HSE06 perturbation theory, with the ions held, on the structure from r²SCAN+rVV10", "program": "dft", "known_error": "In our tests of HSE06 on 19 crystals without moments, the electronic permittivity was typically 2% from the measured one, and at worst 35% too low."}, "notes": ["The indices and the reflectance, at normal incidence, hold well below the gap and above the vibrations, and the polarisability is by Clausius and Mossotti's relation. A single permittivity is a mean over directions, and the single index and the reflectance follow from the mean electronic permittivity. The principal indices are listed lowest first, and the birefringence is their spread.", "Tensors have x along a and y in the plane of a and b, and a Born tensor is that of the atom at its site's listed position, with a row for each direction of the field.", "The structure's stability wasn't tested in HSE06.", "The values leave out spin–orbit coupling.", "The remaining notes are on the crystal's structure and ground state.", "The gap in r²SCAN+rVV10 is typically 20 to 30% too narrow, by our tests.", "With spin–orbit coupling a gap in r²SCAN+rVV10 is usually too narrow, so it needn't be nearer the real one than the gap without."], "caution": "Some of these results are doubtful; see the notes after them.", "structure": {"cell": {"a": 7.27, "c": 10.669}, "sites": [["Al", "8b", 0, 0.2213, 0], ["Te", "4a", 0, 0, 0.6017], ["Se", "8b", 0, 0.25, 0.2249]], "relaxed_in": "r²SCAN+rVV10", "starting_structure": "a calculated one, made by putting other elements into a structure from the Materials Project or the Crystallography Open Database and relaxing it with the learned potential PET-OMat"}, "values": {"electronic_permittivity": 5.45, "refractive_index": 2.33, "principal_refractive_indices": [2.294, 2.354, 2.354], "birefringence": 0.06, "reflectance_below_the_gap": 0.16, "electronic_polarisability_Å3_per_formula_unit": 20.1, "electronic_permittivity_tensor": [[5.54, 0, 0], [0, 5.54, 0], [0, 0, 5.26]], "born_charges_e": [{"site": "Al", "mean": 2.32, "tensor": [[1.62, 0, 0], [0, 3.22, 0.15], [0, 0.62, 2.12]]}, {"site": "Te", "mean": -1.36, "tensor": [[-2.32, 0, 0], [0, -0.73, 0], [0, 0, -1.03]]}, {"site": "Se", "mean": -1.64, "tensor": [[-1.86, 0, 0], [0, -1.44, -0.48], [0, -0.51, -1.6]]}]}, "ground_state": {"method": "r²SCAN+rVV10", "program": "dft", "energy_above_hull_meV_per_atom": 0, "magnetic_order": "none"}, "notes_on_the_results": {"notes": ["Those differ slightly, which adds to the error of any difference between the runs, and can by itself fail a check.", "The field's first k-mesh was too coarse, so HSE06's response is from a finer one."]}, "run_times": {"this_property": ["HSE06 single point (10 atoms, 2×2×2 k-mesh): 6 s on 16 vCPUs (AMD EPYC).", "HSE06 DFPT permittivity and Born charges with their ground state (10 atoms, 2×2×2 k-mesh): 2.4 min on 16 vCPUs (Intel Xeon).", "r²SCAN DFPT permittivity and Born charges with their ground state (10 atoms, 2×2×2 k-mesh): 88 s on 4 vCPUs (Intel Xeon).", "r²SCAN DFPT permittivity and Born charges with their ground state (10 atoms, 75 k-points, further k-points of its own for the field's response): 16 s on 16 vCPUs (AMD EPYC).", "HSE06 DFPT permittivity and Born charges with their ground state (10 atoms, 75 k-points, further k-points of its own for the field's response): 1.9 min on 32 vCPUs (Intel Xeon).", "Together these used 1.8 vCPU-hours."]}}